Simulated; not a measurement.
{"formula": "GaPaCl5", "space_group": "C2/c", "property": "refractive index and optical absorption", "method": {"name": "r²SCAN+rVV10 by independent particles, moved to HSE06's gap, without excitons, local fields, phonons or spin–orbit coupling", "program": "dft", "known_error": "We have no test on magnets, and in our tests on 54 other crystals with direct gaps over 1.2 eV, it missed the refractive index measured below the gap by 3% on average."}, "notes": ["Spin–orbit coupling, which is left out, splits a partly filled f shell, and may change the gap and this spectrum markedly.", "The onsets share the error of HSE06's gap. We have no test on such magnets, and in our tests on four magnetic dioxides of actinides HSE06 missed the measured gap by 0.3 eV on average.", "Coordinates of k are in the reciprocal axes of the conventional cell.", "The remaining notes are on the crystal's structure and ground state.", "Few compounds of Pa have been made, so a missing competing phase is likelier than usual.", "A partly filled 5f shell has several states in r²SCAN, and a calculation can end in one that is up to 0.1 eV per atom above the lowest, with another gap and another ranking of the magnetic orders.", "r²SCAN puts the filled 5f levels of protactinium too high and the empty ones too low, so the real gap may be much wider than r²SCAN's, as it was by 1.5 to 2 eV in our tests of three dioxides.", "With spin–orbit coupling a gap in r²SCAN+rVV10 is usually too narrow, so it needn't be nearer the real one than the gap without.", "r²SCAN+rVV10 can choose the wrong magnetic order, or give one to a crystal that really has none."], "caution": "Some of these results are doubtful; see the notes after them.", "values": {"refractive_index_at_long_wavelengths": 1.78, "electronic_permittivity": 3.17, "refractive_index_at_589_nm": 1.81, "refractive_index_at_589_nm_by_polarisation": {"at 16° from c": 1.77, "along b": 1.82, "at 40° from a": 1.85}, "birefringence_at_long_wavelengths": 0.082, "birefringence_at_589_nm": 0.089, "abbe_number": 34, "onset_of_direct_absorption_at_1_per_μm_eV": 4.49, "onset_above_band_gap_eV": 1.2, "onset_of_direct_absorption_at_10_per_μm_eV": 5.77, "direct_absorption_at_589_nm_per_μm": 0, "efficiency_of_an_ideal_solar_cell_0.5_μm_thick_by_direct_absorption_percent": 0.4}, "structure": {"cell": {"a": 11.48, "b": 7.945, "c": 10.628, "beta": 114.47}, "sites": [["Ga", "4e", 0, 0.4912, 0.25], ["Pa", "4a", 0, 0, 0], ["Cl", "4e", 0, 0.0858, 0.25], ["Cl", "8f", 0.0906, 0.3025, 0.9974], ["Cl", "8f", 0.2281, 0.1213, 0.633]], "relaxed_in": "r²SCAN+rVV10", "starting_structure": "a calculated one from the Alexandria database"}, "ground_state": {"method": "r²SCAN+rVV10", "program": "dft", "energy_above_hull_meV_per_atom": 126, "magnetic_order": "antiferromagnetic", "kind_of_order_is_decided_in_this_method": false}, "notes_on_the_results": {"notes": ["Every transition is moved up by 2.13 eV, which makes the least direct gap 3.29 eV, as in HSE06. That is also its band gap.", "The transition across r²SCAN+rVV10's least direct gap, at the zone-boundary point k = (0.5, 0.5, 0), is forbidden or nearly so: its Kane energy 2|p|²/m is under 0.01 eV. No transition at that point up to 3.0 eV higher has a mean Kane energy of 1 eV.", "Direct absorption that is under 1 per μm, but can still matter in a thick piece, begins at the least direct gap of 3.29 eV.", "Some polarisation reaches 1 per μm at 3.77 eV, but from 3.79 to 4.45 eV none does, and only at 4.80 eV do they all. The first polarisation lies nearly perpendicular to the ab plane and the last at 33° from c, 62° apart. In between, the strongest absorption falls back to 0.04 per μm, at 4.29 eV.", "Up to 10 eV, the mean ε₂, smoothed by 0.1 eV, has peaks of 1.3 at 5.9 eV, 4.4 at 7.1 eV and 6.0 at 8.6 eV.", "The shift exceeds the gap that it corrects, so the strength of the absorption near the edge is uncertain. Where that absorption is strong, the index is uncertain too, even at long wavelengths. In a magnet one shift for all transitions is crude, and those within an ion's own shell, which colour many such crystals, are missing. With Pa, spin–orbit coupling could lower the edge by anything from almost nothing to about 1.2 eV, and no value from this spectrum is corrected for that. If p, d or f levels of Pa form a band edge, spin–orbit coupling mixes them, which can brighten a weak or forbidden transition, though not one that parity forbids, and can shrink the spread between polarisations. r²SCAN+rVV10 misplaces the f levels of Pa, so the transitions from or to them are unreliable.", "A weaker band lies below the main absorption, and the onset at 1 per μm may be either's.", "The remaining notes are on the crystal's structure and ground state.", "The crystal's relaxation moved far from the starting structure.", "The ground state's moments on protactinium are the spins alone, without the orbital moments that spin–orbit coupling brings. The real moments on protactinium, and their order, may be quite different, or they may vanish.", "The magnetic order is undecided, since the lowest states are too close to rank with confidence.", "The gap depends on the order: in r²SCAN+rVV10 and on the same k-points, another state, with a net moment of 1.0 μB per formula unit, has a gap that is 0.13 eV narrower."]}, "run_times": {"this_property": ["HSE06 single point with band energies, 2 runs (14 atoms, 18 k-points, spin-polarised): 8.2 min (bands at 7 k-points) and 8.5 min (bands at 9 k-points) on 16 vCPUs (Intel Xeon).", "PBEsol+U single point, 2 runs (14 atoms, 9 k-points, spin-polarised): 37 to 67 s each on 4 vCPUs (Intel Xeon).", "PBEsol+U search for the lowest filling of the orbitals (14 atoms, 9 k-points, spin-polarised, light settings): 2.0 min on 4 vCPUs (Intel Xeon).", "r²SCAN+rVV10 single point with independent-particle optics, 2 runs (14 atoms, 98 k-points, spin-polarised): 1.7 min (1 k-point for the optics, 47 empty bands) and 23 min (101 empty bands, k·p interpolation between the k-points) on 16 vCPUs (Intel Xeon).", "Together these used 11 vCPU-hours."]}}